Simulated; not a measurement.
{"formula": "YNbRh2Bi2", "space_group": "Pmn2_1", "property": "relaxed structure and formation energy", "method": {"name": "r²SCAN", "program": "dft", "known_error": "On compounds other than oxides and halides in our tests, it missed measured formation enthalpies by 0.06 eV per atom and volumes by 1.6% on average. Its competing phases and elements may have used one too. Put on one zero, their energies agreed within 0.13 meV per atom in nine of ten, but about one magnetic run in fifty ended in another state."}, "notes": ["A learned potential took the relaxation's first steps, and DFT finished it. No distortion of lower symmetry was looked for, except any that an order of spins or orbitals brings, so the crystal may be unstable against one.", "The values with spin–orbit coupling rest on a further run, with no atom moved. All the others leave it out. In our tests on four compounds of Pb, formation energies lay 0.12 eV per atom below measured enthalpies on average without the coupling, and 0.03 below with it.", "The hull is built from a list of measured and predicted phases of these elements, in the same method. Most of those were relaxed by a learned potential and then loosely by DFT, which in a few left the potential's cell as it was.", "In our tests the cohesive energies of 22 transition metals missed by 0.4 eV per atom on average, and a compound carries its elements' errors in proportion.", "Without spin–orbit coupling, which lowers free atoms of Tl, Pb, Bi and Po, the cohesive energy is too high.", "A label such as Rh1 counts that element's sites, in the structure's order.", "Our list of phases has no other structure of this formula, so none was compared."], "caution": "Some of these results are doubtful; see the notes after them.", "values": {"formation_energy_eV_per_atom": -0.663, "energy_above_hull_meV_per_atom": 0, "cohesive_energy_eV_per_atom": 5.0, "band_gap_eV": 0.71, "gap_is_direct": false, "least_direct_gap_eV": 0.93, "density_g_per_cm3": 9.98, "volume_Å3_per_atom": 22.34, "magnetic_order": "none", "formation_energy_with_spin_orbit_eV_per_atom": -0.617, "band_gap_with_spin_orbit_eV": 0.65, "least_direct_gap_with_spin_orbit_eV": 0.9, "dimensions_of_bonding": 3, "is_polar": true, "nearest_neighbours_Å": {"Nb–Rh": 2.48, "Rh–Bi": 2.68, "Y–Rh": 2.86}, "neighbours": {"Y": "4 Rh (2 at 2.86, 1 at 2.94 and 1 at 3.03 Å) and 6 Bi (1 at 3.20, 4 at 3.23 and 1 at 3.25 Å)", "Nb": "4 Rh (1 at 2.48, 1 at 2.67 and 2 at 2.77 Å) and 6 Bi at 3.16 to 3.29 Å", "Rh1": "3 Nb (1 at 2.67 and 2 at 2.77 Å), 4 Bi (1 at 2.68, 1 at 2.78 and 2 at 2.79 Å) and 1 Y at 3.03 Å", "Rh2": "1 Nb at 2.48 Å, 4 Bi (2 at 2.77, 1 at 2.79 and 1 at 3.03 Å) and 3 Y (2 at 2.86 and 1 at 2.94 Å)", "Bi1": "4 Rh (2 at 2.77, 1 at 2.78 and 1 at 3.03 Å), 4 Y (1 at 3.20, 2 at 3.23 and 1 at 3.25 Å) and 2 Nb at 3.25 Å", "Bi2": "4 Rh (1 at 2.68 and 3 at 2.79 Å), 4 Nb (1 at 3.16, 2 at 3.20 and 1 at 3.29 Å) and 2 Y at 3.23 Å"}, "lowest_mixture_of_other_formulas": [{"formula": "YBi", "space_group": "Fm-3m", "share_of_atoms": 0.333, "formation_energy_eV_per_atom": -1.128, "structure_is_from": "the Materials Project"}, {"formula": "NbRh3", "space_group": "P6_3/mmc", "share_of_atoms": 0.333, "formation_energy_eV_per_atom": -0.582, "structure_is_from": "the Materials Project"}, {"formula": "NbRh", "space_group": "P4/mmm", "share_of_atoms": 0.167, "formation_energy_eV_per_atom": -0.452, "structure_is_from": "the Materials Project"}, {"formula": "Bi", "share_of_atoms": 0.167}], "energy_above_that_mixture_meV_per_atom": -18}, "structure": {"cell": {"a": 4.57, "b": 9.1, "c": 6.447}, "sites": [["Y", "2a", 0, 0.1251, 0], ["Nb", "2a", 0, 0.6208, 0.0246], ["Rh", "2a", 0, 0.3917, 0.2824], ["Rh", "2a", 0, 0.8485, 0.237], ["Bi", "2a", 0, 0.1264, 0.4957], ["Bi", "2a", 0, 0.6258, 0.535]], "relaxed_in": "r²SCAN", "before_relaxation": {"source": "a calculated one from the Open Quantum Materials Database", "space_group": "Pmn2_1", "cell": {"a": 4.588, "b": 9.136, "c": 6.482}, "sites": [["Y", "2a", 0, 0.1255, 0], ["Nb", "2a", 0, 0.6211, 0.0202], ["Rh", "2a", 0, 0.3907, 0.2788], ["Rh", "2a", 0, 0.8516, 0.2377], ["Bi", "2a", 0, 0.1261, 0.4945], ["Bi", "2a", 0, 0.6257, 0.5314]]}}, "notes_on_the_results": {"notes": ["The formation energy is relative to hcp Y (ferromagnetic in r²SCAN, unlike the real metal; the moments lower it by about 40 meV per atom), bcc Nb, fcc Rh and rhombohedral Bi.", "No moments survive from a start with parallel spins.", "The band gap is indirect, from Γ to a point near k = (0.43, 0, 0). The least direct gap lies at Γ. Here k is in the reciprocal axes of the conventional cell.", "Spin–orbit coupling narrows the gap in r²SCAN little, if at all. In our tests on such compounds of Pb, Bi or Po, that gap was typically 20 to 30% narrower than HSE06's, which may itself be too wide."]}, "run_times": {"relaxation_and_ground_state": ["The learned potential PET-MAD, first guess at the structure, which DFT may not use (12 atoms): 17 s on 4 vCPUs (AMD EPYC).", "r²SCAN single point, 4 runs (12 atoms): from 15 s (48 k-points) to 30 s (128 k-points) on 4 vCPUs (AMD EPYC), summing to 1.7 min.", "r²SCAN relaxation (12 atoms, 80 k-points, 7 steps): 17 s on 16 vCPUs (AMD EPYC).", "r²SCAN single point with band energies (12 atoms, 96 k-points, bands at 115 k-points): 22 s on 16 vCPUs (AMD EPYC).", "r²SCAN single point with band energies (12 atoms, 96 k-points, bands at 20 k-points): 28 s on 4 vCPUs (AMD EPYC).", "r²SCAN+SOC single point with band energies (12 atoms, 48 k-points, bands at 14 k-points): 29 s on 16 vCPUs (AMD EPYC).", "Together these used 28 vCPU-minutes."]}}